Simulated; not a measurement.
{"formula": "CuMnRuO6", "space_group": "P-31c", "property": "band gap", "method": {"name": "HSE06, without phonons or spin–orbit coupling", "program": "dft", "known_error": "In our tests on 44 magnetic insulators of 3d metals, HSE06 missed the measured gap, mostly an edge of absorption, by 0.7 eV on average, and was usually too wide."}, "notes": ["An atomic sphere holds only a third to three quarters of a 4d or 5d ion's spin.", "The remaining notes are on the crystal's structure and ground state.", "r²SCAN binds monovalent Cu in oxides too weakly against divalent Cu and the metal, by about 0.1 eV for each Cu atom in our test against measurement. So it makes Cu₂O unstable against CuO and Cu, though the real one is stable.", "r²SCAN+U can choose the wrong magnetic order, or give one to a crystal that really has none."], "caution": "Some of these results are doubtful; see the notes after them.", "structure": {"cell": {"a": 4.893, "c": 8.602}, "sites": [["Cu", "2b", 0, 0, 0], ["Mn", "2c", "1/3", "2/3", 0.25], ["Ru", "2d", "2/3", "1/3", 0.25], ["O", "12i", 0.0047, 0.3528, 0.129]], "relaxed_in": "r²SCAN+U (U = 1.7 eV on Mn)", "starting_structure": "a calculated one from the Alexandria database"}, "values": {"band_gap_eV": 0.3, "gap_type": "direct", "valence_top_at": "M", "conduction_bottom_at": "M", "least_direct_gap_eV": 0.3, "sizes_of_the_largest_moments_within_atomic_spheres_μB": {"Mn": 2.56, "Ru": 1.47, "Cu": 1.03}}, "ground_state": {"method": "r²SCAN+U", "program": "dft", "energy_above_hull_meV_per_atom": 65, "band_gap_eV": 0.0, "magnetic_order": "ferrimagnetic"}, "notes_on_the_results": {"notes": ["Those differ slightly, which adds to the error of any difference between the runs, and can by itself fail a check.", "Both edges belong to the majority spin.", "HSE06 can hold up moments and open a false gap in a compound of a 4d or 5d metal that is really a metal, as many ruthenates and molybdates are.", "The remaining notes are on the crystal's structure and ground state.", "The Mn and Ru ions lie on a symmetry axis and, by a rough count from the net moment, may have their d level partly filled. Uniform strains that split it led to no clearly lower state, but no run started from a Jahn–Teller distortion that alternates from ion to ion. So r²SCAN+U could have missed a gap that needs such a distortion, or an order of the orbitals or charges.", "The crystal comes out as a metal with its U, which suits insulators: a U favours moments, and an order of charges or orbitals that would open a gap can be missed.", "The ground state leaves out spin–orbit coupling, which is strong on Ru, and can change or remove the moments, and with them the order and any gap."]}, "run_times": {"this_property": ["HSE06 single point with band energies, 3 runs (18 atoms, 96 k-points, spin-polarised): from 1.7 min (bands at 5 k-points) to 2.1 min (bands at 8 k-points) on 16 vCPUs (AMD EPYC), summing to 5.9 min.", "PBEsol+U single point, 4 runs (18 atoms, 18 k-points, spin-polarised): 12 to 60 s each on 4 vCPUs (AMD EPYC), summing to 1.9 min.", "PBEsol+U search for the lowest filling of the orbitals (18 atoms, 18 k-points, spin-polarised, light settings): 1.9 min on 4 vCPUs (AMD EPYC).", "PBEsol+U single point, 3 runs (18 atoms, 18 k-points, spin-polarised): 9 to 15 s each on 4 vCPUs (AMD EPYC), summing to 36 s.", "Together these used 1.9 vCPU-hours."]}}